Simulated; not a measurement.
{"title": "XeF₂ breaking its Xe–F bond, on bare InP(110)", "sort": "an etchant's dissociation", "process": "chemical etching, by neutral molecules or atoms in a vacuum, with no ions, light or solvent", "equation": "the surface + XeF₂(g) → 2 F (each on 1 In) + Xe (near the surface, with no covalent bond to it)", "notation": "A star marks an atom that is bound to the rest of the solid, a dot a dangling bond, and (g) one molecule or atom in the gas.", "surface": "bare InP(110).", "molecules": ["XeF₂, xenon difluoride"], "series": [{"series": "A molecule breaks one of its bonds on a bare surface (the surface: bare InP(110))", "what_changes": "the etchant", "here": "XeF₂"}, {"series": "A molecule breaks one of its bonds on a bare surface (the etchant: XeF₂)", "what_changes": "the surface and its site", "here": "bare InP(110)"}], "method": {"slab": "The slab was cut from the bulk crystal, with 5 atomic layers and a bare, relaxed back. The lowest 2 are held. For this record DFT relaxed all but the 24 held atoms of the slab's 60 (In₃₀P₃₀), in a periodic cell of 12.49 by 11.77 Å at 90° (1.47 nm²) that is 27.5 Å high.", "dft": "Plane-wave PAW DFT, with a cutoff of 570 eV (around which the plane waves fade out), a 2×2 mesh of k-points shifted from Γ by 0.5 and 0.5 of a step, Gaussian smearing of 0.01 eV and a dipole correction. Each gas is one molecule in a box, at the same cutoff. Structures were converged on r²SCAN+rVV10's own forces, to 0.03 eV/Å unless a doubt says otherwise, by our optimiser, in which a learned potential only chooses the next point. Each energy is then a single point with a search for lower electronic states, magnetic ones included. The values in HSE06-D3(BJ), rev-vdW-DF2 and RPBE are such single points on r²SCAN+rVV10's structures, and not those methods' own minima or saddles. RPBE has no dispersion term, so can put a state that dispersion binds, as it does a large adsorbed molecule, far too high.", "search": "Paths were searched with the potential PET-MAD (PET-MAD-S 1.6, learned from r²SCAN without spin), with D3(BJ) added. From 1 choice of reacting atoms it relaxed 80 poses with the bonds half made, tried to climb from 16 of them to saddles, and drove the bonds from 10 other starts, and found 10 paths, repeats included. 3 of the lowest paths were then tried in DFT. The record gives one that runs downhill from the gas if there is one, and otherwise the lowest, preferring those without side reactions. Each saddle has a negative curvature in DFT, and was followed down on both sides. A lower path, or another reaction altogether, may exist. Any barrier between the gas and the path's start wasn't searched for in DFT. Beside those counts, a second search from 39 new starts, with another learned potential, offered DFT two further paths. The lowest product was sought from poses of the whole gas, and then by 753 relaxations in another learned potential, with the fragments set down at random sites or as in like cases' products. DFT relaxed 9 of the forms that those searches gave. The times that are listed leave out those searches' runs on the potentials.", "zero_point_terms": "They are harmonic, from the vibrations of 7 atoms at and around the reacting bonds, with all the others held.", "warnings": "The optimiser's points go through the program's interface for dynamics, which can warn of a trajectory's energy whenever the search jumps to an unrelated structure. A real change of electronic state at a given structure shows against its single point, and is then listed as a doubt."}, "known_errors": ["This sort of step hasn't been checked against measurements. Where 17 saddles from the same search were set against experiments, mostly for small molecules on silicon and metals, r²SCAN+rVV10's energy from the gas was off by 0.38 eV on average (70% of their mean size), and too low in 16.", "In a random 44 steps with a whole barrier, a harder search from another seed moved that by a mean 0.04 eV (3%), and lowered no highest saddle by over 0.05 eV, but in two it found only a barrier 0.3 or 0.5 eV (5 or 48%) higher. Of eight with a partial or stray path, it lowered one by 1.05 eV (75% of those barriers' mean). Of 11 with no barrier, it gave a saddle in one. ", "Energies are electronic ones, extrapolated to no smearing, with no zero-point, thermal or entropy terms and no spin–orbit coupling. They hold for this slab and coverage, and the slab's size wasn't varied for this case.", "The usual search tries only some starts, at nearby pairs of sites, so for a dissociation it can miss a much easier route, such as an attack from another side or by a farther atom."], "reacting_bonds": {"mechanism_searched": "One Xe–F bond parts. The halves were drawn towards open atoms of the surface, but are free to end anywhere, or to part further.", "site_and_mechanism": "with only F drawn to In", "bonds_to_break": ["F62–Xe61"], "pairs_that_the_search_drew_together": ["In49–F62"]}, "outcome": "One saddle was found on the path. The lowest product found with the same fragments as the path's end is F (on 1 In) + F (on 1 P) + Xe (resting on 1 In). A separate search gave no usable product with just one of the gas's bonds parted.", "values": [{"quantity": "barrier", "definition": "The energy of the saddle less that of the path's start.", "eV": {"r²SCAN+rVV10": 0.08, "HSE06-D3(BJ)": 0.31, "rev-vdW-DF2": 0.0, "RPBE": -0.02}, "agreement": "The slab's 3 methods with dispersion span 0.31 eV.", "zero_point_term_to_add_eV": {"r²SCAN+rVV10": -0.03}}, {"quantity": "saddle's energy from the gas", "definition": "The energy of the saddle less that of the reactants apart. It's negative where the saddle lies below the gas's level.", "eV": {"r²SCAN+rVV10": -0.62, "HSE06-D3(BJ)": -0.33, "rev-vdW-DF2": -0.59, "RPBE": -0.17}, "agreement": "The slab's 3 methods with dispersion agree on the sign, and span 0.29 eV, or 47% of r²SCAN+rVV10's value. RPBE, without dispersion, has the same sign as r²SCAN+rVV10.", "zero_point_term_to_add_eV": {"r²SCAN+rVV10": -0.03}}, {"quantity": "reverse barrier", "definition": "The energy of the saddle less that of the path's end.", "eV": {"r²SCAN+rVV10": 3.19, "HSE06-D3(BJ)": 3.37, "rev-vdW-DF2": 2.7, "RPBE": 2.78}, "agreement": "The slab's 3 methods with dispersion span 0.67 eV, or 21% of r²SCAN+rVV10's value.", "zero_point_term_to_add_eV": {"r²SCAN+rVV10": -0.02}}, {"quantity": "adsorption energy", "definition": "The energy of the path's start less that of the reactants apart. It's negative where the gas binds, before it reacts. Only places near the reacting sites were searched.", "eV": {"r²SCAN+rVV10": -0.71, "HSE06-D3(BJ)": -0.64, "rev-vdW-DF2": -0.59, "RPBE": -0.15}, "agreement": "The slab's 3 methods with dispersion agree on the sign, and span 0.12 eV, or 17% of r²SCAN+rVV10's value. RPBE, without dispersion, has the same sign as r²SCAN+rVV10.", "zero_point_term_to_add_eV": {"r²SCAN+rVV10": 0.0}}, {"quantity": "reaction energy", "definition": "The energy of the path's end less that of the reactants apart. It's negative where the step releases energy. The product is the minimum in which this path ends, and may not be the lowest.", "eV": {"r²SCAN+rVV10": -3.82, "HSE06-D3(BJ)": -3.69, "rev-vdW-DF2": -3.28, "RPBE": -2.95}, "agreement": "The slab's 3 methods with dispersion agree on the sign, and span 0.54 eV, or 14% of r²SCAN+rVV10's value. RPBE, without dispersion, has the same sign as r²SCAN+rVV10.", "zero_point_term_to_add_eV": {"r²SCAN+rVV10": -0.01}}, {"quantity": "reaction energy to the lowest product found", "definition": "The energy of splitting into the same fragments, to the lowest product of a separate search over sites and conformers, which a learned potential proposed and DFT relaxed. No path to that product was calculated. This case's series take this value. In it Xe61 rests on In51; F62 is bonded to In49; F63 is bonded to P55.", "eV": {"r²SCAN+rVV10": -5.1, "HSE06-D3(BJ)": -5.23, "rev-vdW-DF2": -4.67, "RPBE": -4.14}, "agreement": "The slab's 3 methods with dispersion agree on the sign, and span 0.56 eV, or 11% of r²SCAN+rVV10's value. RPBE, without dispersion, has the same sign as r²SCAN+rVV10."}], "rate_constants": {"about": "log₁₀ of rates in s⁻¹ over one saddle at one site, by harmonic transition-state theory. Each takes its method's energies, and r²SCAN+rVV10's quantum vibrations of the atoms that the zero-point terms cover, with those under 50 cm⁻¹ raised to that. The spread is that of the methods with dispersion. It isn't the whole error, since tunnelling, other paths, anharmonic motion and the other atoms' entropy are left out. None is given where a barrier is too low for the theory, or from a molecule that the method binds by under 3kT. They haven't been checked against measurements, and aren't rates of growth or etching.", "tables": [{"of": "From the path's start over the saddle. The molecule can desorb instead, so this doesn't rank gases by how readily they react.", "rates": [{"celsius": 25, "log10_per_second": {"r²SCAN+rVV10": null, "HSE06-D3(BJ)": 8.1, "rev-vdW-DF2": null, "RPBE": null}}, {"celsius": 250, "log10_per_second": {"r²SCAN+rVV10": null, "HSE06-D3(BJ)": 10.3, "rev-vdW-DF2": null, "RPBE": null}}, {"celsius": 600, "log10_per_second": {"r²SCAN+rVV10": null, "HSE06-D3(BJ)": 11.5, "rev-vdW-DF2": null, "RPBE": null}}]}, {"of": "Backwards from the path's end over the saddle.", "rates": [{"celsius": 25, "log10_per_second": {"r²SCAN+rVV10": -41.4, "HSE06-D3(BJ)": -44.3, "rev-vdW-DF2": -33.0, "RPBE": -34.5}, "spread_in_decades": 11.3}, {"celsius": 250, "log10_per_second": {"r²SCAN+rVV10": -18.3, "HSE06-D3(BJ)": -19.9, "rev-vdW-DF2": -13.5, "RPBE": -14.3}, "spread_in_decades": 6.4}, {"celsius": 600, "log10_per_second": {"r²SCAN+rVV10": -6.0, "HSE06-D3(BJ)": -6.9, "rev-vdW-DF2": -3.1, "RPBE": -3.6}, "spread_in_decades": 3.8}]}]}, "notes": ["In the potential, 10 of the 10 paths that were found reached the product with no saddle."], "states": {"about": "All of these are r²SCAN+rVV10's, unless a key names another method. An atom's number is its place in the cell, and a bonded neighbour is any atom within about 1.3 times the sum of the covalent radii, which at a saddle can be a mere contact. Energies count from the surface before the step, with any arriving gas far away. An imaginary wavenumber is from DFT's curvature along a direction that the optimiser's model gave, so its size is a lower limit. Atoms' moments are Hirshfeld's. A slab's gap and edges are those of the whole thin slab at its k-points, surface states and underside included, so they aren't the material's own. Those points omit Γ, so they can overstate even the slab's gap, and serve only to compare states. Where a molecule has no bound empty level, its LUMO is a state of its box. The dipole is the whole cell's, and is positive where its positive end is on top.", "in_order": [{"state": "the surface before the step", "is": "a minimum", "bonded_neighbours_Å": {"In49": "P59 2.51, P55 2.51, P43 2.52"}, "bader_charges_e": {"In49": 0.87}, "gap_eV": {"r²SCAN+rVV10": 1.87, "HSE06-D3(BJ)": 2.25}, "band_edges_from_the_vacuum_eV": {"r²SCAN+rVV10": {"highest_filled": -5.66, "lowest_empty": -3.79}, "HSE06-D3(BJ)": {"highest_filled": -5.86, "lowest_empty": -3.61}}, "dipole_e_Å": 0.0}, {"state": "the arriving gas", "is": "a molecule of XeF₂", "lengths_Å": {"F62–Xe61": 1.99}, "bonded_neighbours_Å": {"Xe61": "F62 1.99, F63 1.99", "F62": "Xe61 1.99"}, "bader_charges_e": {"Xe61": 1.21, "F62": -0.6}, "homo_lumo_gap_eV": {"r²SCAN+rVV10": 4.71, "HSE06-D3(BJ)": 6.02}}, {"state": "the path's start", "is": "a minimum", "energy_eV": -0.71, "lengths_Å": {"F62–Xe61": 2.1, "In49–F62": 2.29}, "bonded_neighbours_Å": {"In49": "F62 2.29, P55 2.52, P59 2.52, P43 2.53", "Xe61": "F63 1.99, F62 2.10", "F62": "Xe61 2.10, In49 2.29"}, "bader_charges_e": {"In49": 1.03, "Xe61": 1.15, "F62": -0.68, "sum over the atoms from the gas": -0.1}, "gap_eV": {"r²SCAN+rVV10": 0.58, "HSE06-D3(BJ)": 1.0}, "dipole_e_Å": 0.11}, {"state": "the saddle", "is": "a saddle", "energy_eV": -0.62, "lengths_Å": {"F62–Xe61": 2.36, "In49–F62": 2.12}, "imaginary_wavenumber_per_cm": 151, "bonded_neighbours_Å": {"In49": "F62 2.12, P59 2.53, P55 2.53, P43 2.55", "Xe61": "F63 2.09, F62 2.36", "F62": "In49 2.12, Xe61 2.36"}, "bader_charges_e": {"In49": 1.11, "Xe61": 0.83, "F62": -0.72, "sum over the atoms from the gas": -0.42}, "moments_muB": {"cell": 0.0, "Xe61": 0.21, "F63": 0.19}, "gap_eV": {"r²SCAN+rVV10": 0.1, "HSE06-D3(BJ)": 0.2}, "dipole_e_Å": -0.39}, {"state": "the path's end", "is": "a minimum", "energy_eV": -3.82, "lengths_Å": {"F62–Xe61": 3.48, "In49–F62": 1.98}, "bonded_neighbours_Å": {"In49": "F62 1.98, P55 2.50, P43 2.57, P59 2.62", "Xe61": "none", "F62": "In49 1.98"}, "bader_charges_e": {"In49": 1.24, "Xe61": 0.02, "F62": -0.76, "sum over the atoms from the gas": -1.5}, "moments_muB": {"cell": 0.0, "P59": 0.71, "P56": -0.7}, "gap_eV": {"r²SCAN+rVV10": 0.87, "HSE06-D3(BJ)": 1.31}, "dipole_e_Å": -0.43, "other_bonds_since_the_reactants": "In50–F63 formed, and Xe61–F63 parted"}]}, "structures": {"about": "Positions in Å of the reacting groups and the atoms that hold them, with the vacuum along +z. The minima and saddles are r²SCAN+rVV10's. The slab is periodic in its plane, so two bonded atoms may be printed a cell apart.", "the path's start": "P43 4.16 -1.47 12.43; In49 4.16 0.32 14.22; In50 4.16 -5.48 14.12; P55 6.23 1.64 14.79; P59 2.09 1.65 14.79; Xe61 4.19 -2.28 17.62; F62 4.15 -1.42 15.71; F63 4.22 -3.05 19.45", "the saddle": "P43 4.16 -1.47 12.41; In49 4.16 0.23 14.31; In50 4.16 -5.48 14.13; P55 6.23 1.62 14.77; P59 2.10 1.62 14.77; Xe61 4.17 -2.42 17.74; F62 4.16 -1.47 15.58; F63 4.18 -3.17 19.69", "the path's end": "P43 4.14 -1.43 12.46; In49 4.47 0.06 14.52; In50 3.87 -5.82 14.53; P55 6.30 1.73 14.85; P59 2.16 1.29 14.41; Xe61 4.80 -4.11 18.02; F62 4.48 -1.39 15.87; F63 3.79 -7.30 15.85"}, "run_times": ["search for the step's paths with the learned potential PET-MAD and D3(BJ) (63 atoms): 665 s on 16 vCPUs (AMD EPYC).", "starts for a second search with the learned potential PET-MAD and D3(BJ) (63 atoms): 173 s on 8 vCPUs (AMD EPYC).", "searches for saddles and their ends with a learned potential, and not DFT (63 atoms): 25 s on one shared H100.", "single points on a second search's paths with the learned potential PET-MAD and D3(BJ) (63 atoms): 30 s on 4 vCPUs (Intel Xeon).", "r²SCAN+rVV10 relaxation, with the learned potential PET-MAD choosing the steps, 15 runs (60 to 63 atoms): 48 to 1,003 s each on 16 vCPUs (AMD EPYC, AMD EPYC 9755, Intel Xeon 6975P-C, Intel Xeon Platinum 8259CL).", "r²SCAN+rVV10 single point, with a search for lower electronic states, 21 runs (60 to 63 atoms): 140 to 790 s each on 16 vCPUs (AMD EPYC, AMD EPYC 9755, Intel Xeon, Intel Xeon 6975P-C, Intel Xeon Platinum 8488C).", "r²SCAN+rVV10 relaxation of a molecule in the DFT code, with the learned potential PET-MAD choosing the steps (3 atoms): 23 s on 8 vCPUs (AMD EPYC).", "r²SCAN+rVV10 single point of a molecule in the DFT code, with a search for lower electronic states (3 atoms): 21 s on 8 vCPUs (AMD EPYC).", "r²SCAN+rVV10 search for saddles and their ends in the DFT code, with the learned potential PET-MAD choosing the steps, 2 runs (63 atoms): 2,959 to 6,689 s each on 16 vCPUs (AMD EPYC).", "rev-vdW-DF2 single point, with a search for lower electronic states, 2 runs (60 to 63 atoms): 90 to 115 s each on 16 vCPUs (Intel Xeon, Intel Xeon 6975P-C).", "RPBE single point, with a search for lower electronic states, 2 runs (60 to 63 atoms): 76 to 130 s each on 16 vCPUs (AMD EPYC 9755, Intel Xeon).", "HSE06-D3(BJ) single point, with a search for lower electronic states, 2 runs (60 to 63 atoms): 19 to 21 s each on one H100.", "ωB97M-V single point, with a search for lower electronic states (63 atoms): 76 s on one H100.", "rev-vdW-DF2 single point of a molecule in the DFT code, with a search for lower electronic states (3 atoms): 26 s on 8 vCPUs (Intel Xeon).", "RPBE single point of a molecule in the DFT code, with a search for lower electronic states (3 atoms): 15 s on 8 vCPUs (Intel Xeon).", "HSE06-D3(BJ) single point of a molecule in the DFT code, with a search for lower electronic states (3 atoms): 72 s on 8 vCPUs (Intel Xeon).", "rev-vdW-DF2 single points on 3 structures in the DFT code, with a search for lower electronic states (63 atoms): 1,174 s on 16 vCPUs (Intel Xeon).", "RPBE single points on 3 structures in the DFT code, with a search for lower electronic states (63 atoms): 573 s on 16 vCPUs (Intel Xeon).", "HSE06-D3(BJ) single points on 3 structures in the DFT code, with a search for lower electronic states (63 atoms): 66 s on one H100.", "r²SCAN+rVV10 force constants by finite differences in the DFT code, 4 runs (60 to 63 atoms): 444 to 3,916 s each on 16 vCPUs (Intel Xeon).", "r²SCAN+rVV10 force constants by finite differences in the DFT code (3 atoms): 111 s on 8 vCPUs (Intel Xeon)."]}